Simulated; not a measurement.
{"material": "amorphous Hf₉₅Zr₅ oxide", "family": "amorphous high-κ oxides", "design": {"base": "Hf", "second": "Zr", "second_percent": 5, "third": null, "third_percent": 0, "fourth": null, "fourth_percent": 0, "nitrogen": 0}, "nominal_atomic_percent": {"Hf": 31.67, "O": 66.67, "Zr": 1.67}, "method": "One cell of this glass, which learned potentials quenched from the melt and DFT then relaxed. One cell's values scatter about the glass's. Springs kept the hot anions from pairing. So fast a quench leaves more disorder than a real glass has, and the composition may really crystallise or unmix. VASP then calculated the cells in r²SCAN+rVV10 at one k-point, without spin. A cell counts as relaxed if no force is over 0.15 eV/Å. A learned potential proposes how the ions follow a strain or a field, and directions in which it slides are pinned. That can leave one cell's modulus a fifth too high. The moduli are Voigt's averages, an upper bound. Neighbours are counted within 1.32 times the cation's usual distance to its three nearest anions, and their means are over the cations. The mean bond length averages each kind of bond's median. The formation energy is from the elements' crystals and molecules, whose runs had their own cutoff and k-meshes, with no correction. The electrons' responses are plain r²SCAN's. The spectrum is of independent electrons on a finer mesh, with the empty bands raised by HSE06's shift. Tauc's line is fitted where α is 30,000 to 200,000 per cm, and no gap is given where it ends well below the cells' lowest transitions. The index is at 633 nm, from ε∞ in a finite field, with that spectrum's dispersion.", "check_against_measurements": {"summary": "Against measurements on dense films and bulk glasses of oxides and oxynitrides, this method's mean error, and its root-mean-square error in a change, were: density 1% low and 5% (45 cases); Young's modulus 18% low and 21% (29 cases); index 1% high and 3% (34 cases); dielectric constant κ 3% low and 37% (76 cases); Tauc gap 13% low and 23% (31 cases, and 1 with no value). Over amorphous materials of all sorts, they were 1% high and 2% for 50 bond lengths, and 1% high and 13% for 53 coordination numbers. No formation energy or thermal conductivity was compared.", "properties": {"density": {"bar": "met", "least_change_taken_as_resolved": "12%"}, "Young's modulus": {"bar": "missed, with an error in a change of 21% (23% among films), against a bar of 11% and 64% for predicting no change", "least_change_taken_as_resolved": "26%"}, "refractive index": {"bar": "missed, with an error in a change of 4.1% among films, against a bar of 3.5% and 19% for predicting no change", "least_change_taken_as_resolved": "7%"}, "dielectric constant κ": {"bar": "missed, with an error in a change of 37% (45% among films), against a bar of 15% and 90% for predicting no change", "least_change_taken_as_resolved": "57%"}, "Tauc gap": {"bar": "missed, with an error in a change of 23%, against a bar of 9% and 39% for predicting no change", "least_change_taken_as_resolved": "26%"}, "mean bond length": {"bar": "missed, with an error in a change of 2.7% among films, against a bar of 2% and 22% for predicting no change", "least_change_taken_as_resolved": "4%"}, "mean coordination number": {"bar": "missed, with an error in a change of 13% (15% among films), against a bar of 10% and 69% for predicting no change", "least_change_taken_as_resolved": "17%"}}}, "atoms_in_the_cell": {"Hf": 31, "O": 66, "Zr": 2}, "density_g_per_cm3": 9.455, "youngs_modulus_gpa": 148.121, "mean_coordination": 6.667, "mean_bond_length_angstrom": 2.111, "formation_energy_ev_per_atom": -3.722, "bulk_modulus_gpa": 144.68, "shear_modulus_gpa": 55.711, "failures": [], "structure_from_the_learned_potential": {"cubic_cell_side_angstrom": 10.628, "positions_angstrom": {"Hf": [[5.911, 10.098, 3.397], [2.673, 6.741, 4.625], [10.61, 4.84, 8.412], [8.015, 6.798, 3.112], [8.963, 1.514, 8.688], [1.048, 3.058, 4.801], [1.668, 4.751, 1.946], [1.075, 1.915, 0.204], [6.29, 9.778, 7.464], [4.22, 1.346, 5.692], [9.388, 10.007, 1.407], [4.366, 4.176, 0.151], [8.536, 7.412, 7.196], [8.38, 1.226, 5.503], [1.311, 1.467, 7.538], [0.35, 9.062, 8.626], [7.762, 4.592, 0.5], [3.197, 4.569, 7.6], [9.415, 2.873, 2.615], [9.67, 6.929, 0.285], [5.468, 6.715, 6.07], [2.44, 9.516, 2.159], [2.679, 6.952, 10.242], [4.359, 1.405, 8.856], [3.088, 8.696, 6.934], [8.59, 4.527, 5.495], [4.824, 7.224, 2.22], [6.72, 1.11, 0.501], [6.065, 6.976, 9.397], [5.788, 4.227, 3.767], [6.384, 3.781, 7.987]], "O": [[6.432, 5.59, 2.198], [8.127, 3.247, 6.987], [0.518, 9.524, 2.935], [1.644, 5.217, 3.946], [4.97, 7.993, 7.816], [7.745, 2.794, 1.494], [8.773, 10.194, 4.54], [9.586, 5.617, 6.834], [2.521, 3.377, 0.555], [9.159, 8.024, 2.062], [2.079, 7.962, 8.552], [2.383, 0.791, 1.415], [8.479, 0.427, 10.357], [5.684, 1.985, 7.264], [1.636, 10.115, 7.329], [4.604, 5.914, 4.134], [10.139, 8.898, 10.537], [7.938, 0.355, 7.367], [1.783, 5.284, 8.987], [4.447, 3.47, 8.887], [2.413, 1.314, 9.367], [5.856, 0.081, 9.397], [1.562, 8.229, 5.421], [6.957, 5.939, 7.654], [7.465, 10.279, 1.903], [8.992, 5.378, 1.957], [2.09, 2.949, 3.114], [10.236, 1.212, 1.544], [1.248, 3.936, 6.735], [5.088, 4.644, 6.588], [0.155, 3.572, 1.307], [6.19, 0.286, 5.303], [0.077, 0.422, 9.148], [10.038, 1.552, 6.761], [9.894, 8.89, 6.898], [4.818, 2.027, 0.196], [10.044, 1.837, 4.223], [6.184, 4.867, 9.951], [6.956, 8.2, 6.134], [4.105, 5.851, 9.172], [4.271, 8.234, 5.281], [7.638, 6.776, 0.096], [4.807, 7.542, 0.229], [9.316, 4.93, 9.957], [3.842, 0.336, 3.88], [3.209, 2.385, 7.235], [0.954, 6.28, 0.744], [4.503, 2.86, 4.446], [9.215, 7.247, 4.75], [1.957, 1.432, 5.481], [2.857, 7.578, 2.846], [4.528, 9.272, 2.162], [6.448, 8.046, 3.219], [4.237, 10.43, 7.235], [7.569, 3.0, 4.33], [7.419, 8.424, 8.62], [3.227, 6.347, 6.565], [0.072, 2.847, 9.047], [7.084, 5.649, 4.812], [7.43, 2.677, 9.544], [5.745, 1.194, 2.385], [9.977, 4.255, 4.158], [2.247, 8.754, 0.415], [10.059, 7.082, 8.832], [3.427, 5.68, 1.233], [4.855, 3.683, 2.079]], "Zr": [[10.308, 8.915, 4.736], [3.81, 1.903, 2.428]]}}, "structure_relaxed_by_dft": {"cubic_cell_side_angstrom": 10.595, "positions_angstrom": {"Hf": [[5.88, 10.044, 3.397], [2.663, 6.727, 4.606], [10.587, 4.83, 8.391], [7.992, 6.772, 3.112], [8.934, 1.504, 8.674], [1.052, 3.057, 4.781], [1.663, 4.74, 1.939], [1.06, 1.914, 0.221], [6.272, 9.758, 7.433], [4.185, 1.331, 5.659], [9.35, 9.968, 1.419], [4.353, 4.164, 0.142], [8.522, 7.387, 7.176], [8.338, 1.231, 5.494], [1.3, 1.477, 7.521], [0.358, 9.037, 8.616], [7.729, 4.57, 0.501], [3.201, 4.562, 7.571], [9.372, 2.864, 2.607], [9.637, 6.905, 0.293], [5.465, 6.709, 6.031], [2.432, 9.489, 2.151], [2.676, 6.936, 10.21], [4.34, 1.391, 8.821], [3.076, 8.667, 6.917], [8.575, 4.508, 5.466], [4.811, 7.187, 2.209], [6.687, 1.09, 0.511], [6.048, 6.961, 9.359], [5.762, 4.213, 3.759], [6.368, 3.768, 7.959]], "O": [[6.414, 5.584, 2.193], [8.094, 3.213, 6.936], [0.511, 9.501, 2.918], [1.674, 5.166, 3.953], [4.956, 7.976, 7.783], [7.713, 2.767, 1.477], [8.725, 10.161, 4.515], [9.549, 5.585, 6.819], [2.521, 3.362, 0.576], [9.143, 7.992, 2.073], [2.062, 7.905, 8.51], [2.368, 0.781, 1.394], [8.451, 0.425, 10.34], [5.667, 1.969, 7.24], [1.644, 10.088, 7.332], [4.585, 5.909, 4.109], [10.087, 8.87, 10.506], [7.916, 0.351, 7.35], [1.798, 5.236, 8.99], [4.45, 3.455, 8.848], [2.398, 1.359, 9.335], [5.84, 0.073, 9.368], [1.558, 8.217, 5.407], [6.934, 5.921, 7.633], [7.423, 10.215, 1.899], [8.96, 5.335, 1.967], [2.075, 2.917, 3.093], [10.192, 1.21, 1.561], [1.238, 3.92, 6.727], [5.084, 4.628, 6.531], [0.154, 3.565, 1.3], [6.161, 0.298, 5.286], [0.085, 0.43, 9.139], [10.004, 1.53, 6.75], [9.868, 8.876, 6.886], [4.802, 2.024, 0.193], [9.994, 1.845, 4.237], [6.162, 4.861, 9.916], [6.943, 8.188, 6.108], [4.102, 5.835, 9.115], [4.255, 8.225, 5.245], [7.609, 6.757, 0.11], [4.772, 7.513, 0.216], [9.281, 4.921, 9.925], [3.804, 0.316, 3.849], [3.206, 2.387, 7.202], [0.952, 6.263, 0.738], [4.478, 2.843, 4.414], [9.185, 7.222, 4.758], [1.952, 1.421, 5.467], [2.829, 7.545, 2.819], [4.518, 9.225, 2.135], [6.427, 8.013, 3.231], [4.225, 10.4, 7.209], [7.547, 3.006, 4.287], [7.406, 8.399, 8.593], [3.23, 6.335, 6.536], [0.054, 2.844, 9.022], [7.067, 5.635, 4.799], [7.401, 2.675, 9.507], [5.725, 1.181, 2.388], [9.968, 4.26, 4.134], [2.226, 8.744, 0.387], [10.041, 7.054, 8.804], [3.422, 5.66, 1.231], [4.86, 3.678, 2.061]], "Zr": [[10.27, 8.899, 4.728], [3.797, 1.904, 2.399]]}}, "run_times": ["melt and quench on the learned potential PET-MAD-S 1.6, 4 runs (99 atoms): 4,427 to 6,131 s each on 4 vCPUs (AMD EPYC).", "r²SCAN+rVV10 relaxation in VASP, 6 runs (99 atoms): 254 to 1,139 s each on 16 vCPUs (AMD EPYC, Intel Xeon).", "r²SCAN response to a field in VASP, 4 runs (99 atoms): 843 to 1,996 s each on 16 vCPUs (AMD EPYC, Intel Xeon).", "r²SCAN+rVV10 force constants in VASP, 4 runs (99 atoms): 534 to 1,005 s each on 16 vCPUs (AMD EPYC, Intel Xeon).", "r²SCAN+rVV10 elastic constants in VASP, 6 runs (99 atoms): 823 to 1,295 s each on 16 vCPUs (AMD EPYC, Intel Xeon).", "HSE06 levels in VASP, 4 runs (99 atoms): 173 to 1,068 s each on 16 vCPUs (AMD EPYC, Intel Xeon).", "r²SCAN optical spectrum in VASP, 4 runs (99 atoms): 512 to 818 s each on 16 vCPUs (AMD EPYC, Intel Xeon).", "melt and quench on the learned potential PET-MAD-S 1.6 (with VASP's single points, to correct its pressure), 2 runs (99 atoms): 7,315 to 7,684 s each on 4 vCPUs (AMD EPYC)."]}